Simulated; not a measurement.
{"formula": "InNbO3", "space_group": "R-3", "property": "orbital make-up of the electronic states", "method": {"name": "r²SCAN, with Löwdin's projections of the states", "program": "our DFT code", "known_error": "In our tests on 61 crystals, our DFT code and VASP agreed within 0.05 eV on a centre and 1 point on a share nine times in ten, but another choice of orbitals often changes a share by 10 to 60% of itself, and typically moves a centre by 0.1 eV, or by 0.3 for an early metal's d and 0.7 for a metal's p."}, "notes": ["Our DFT code projects the states on free atoms' orbitals, made orthogonal by Löwdin's method, and our own script averages over energy, so counts and shares are approximate.", "A shell's centre is the mean energy of the middle 80% of its filled states, over all its element's atoms, and its marks are the means around their 10% and 90% points. Its count includes its share of the bonds, so a formally empty shell has one too.", "What a shell has below the lowest energy that is counted, as in the 2s bands of N, O and F, is left out, so its count can be short.", "Energies are from the valence-band top, and states are counted down to −12 eV, or −17 for In 5s. A shell may have gaps between its marks, so its centre is a mean and needn't be a level. Weight in a distant band can pull a mark far out, and the centre too.", "The shares of the highest filled and the lowest empty state are means over any states that are degenerate with them. Those within 0.3 eV can differ, since a flatter band nearby can outweigh that state.", "The rest of the states lies in shells that aren't named, such as most elements' outer s, or in no orbital, as between the atoms. Most metals' empty p shells aren't projected on, so their neighbours' counts and shares take in part of that weight.", "These states are calculated without spin–orbit coupling, which would split In 5p.", "The remaining notes are on the crystal's structure and ground state.", "The gap of an oxide of Zn, Cd, In or tetravalent Sn in r²SCAN is often half the real one."], "caution": "The crystal's structure or ground state is in some doubt; see the notes after the results.", "values": {"filled_shells": {"In 5s": {"electrons_per_atom": 1.6, "centre_eV": -3.0, "lower_mark_eV": -7.0, "upper_mark_eV": -0.8}, "In 5p": {"electrons_per_atom": 0.7, "centre_eV": -3.92, "lower_mark_eV": -6.9, "upper_mark_eV": -1.5}, "Nb 4d": {"electrons_per_atom": 2.5, "centre_eV": -6.24, "lower_mark_eV": -7.5, "upper_mark_eV": -4.0}, "O 2p": {"electrons_per_atom": 4.8, "centre_eV": -4.96, "lower_mark_eV": -7.0, "upper_mark_eV": -3.5}}, "shares_within_0.3_eV_of_the_valence_band_top_percent": {"In 5s": 67, "O 2p": 19, "Nb 4d": 7, "In 5p": 3, "the rest": 4}, "shares_within_0.3_eV_of_the_conduction_band_bottom_percent": {"Nb 4d": 66, "O 2p": 17, "In 5p": 14, "In 5s": 1, "the rest": 3}, "shares_of_the_highest_filled_state_percent": {"In 5s": 67, "O 2p": 20, "Nb 4d": 9, "In 5p": 1, "the rest": 3}, "shares_of_the_lowest_empty_state_percent": {"Nb 4d": 62, "In 5p": 20, "O 2p": 14, "the rest": 3}}, "structure": {"cell": {"a": 5.294, "c": 21.86}, "sites": [["In", "6c", 0, 0, 0.1156], ["Nb", "6c", 0, 0, 0.3419], ["O", "18f", 0.003, 0.375, 0.95]], "relaxed_in": "r²SCAN", "starting_structure": "a calculated one from the Open Quantum Materials Database"}, "ground_state": {"method": "r²SCAN", "program": "our DFT code", "energy_above_hull_meV_per_atom": 61, "magnetic_order": "none"}, "notes_on_the_results": {"notes": ["The remaining notes are on the crystal's structure and ground state.", "The crystal's relaxation moved far from the starting structure."]}, "run_times": {"this_property": ["Our DFT code, r²SCAN single point with density of states (10 atoms, 6×6×6 k-mesh, 13×13×13 k-mesh for the density of states): 16 s on 16 vCPUs (AMD EPYC)."]}}